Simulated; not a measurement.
{"material": "amorphous SiO₂/largely crystalline HfO₂ with an oxide layer of Ba, at 3.6×10¹⁴ cations/cm²", "family": "thinner and thicker dipole layers between amorphous silica and largely crystalline hafnia", "design": {"dopant": "Ba", "codopant": null, "share": 50, "cations": 4}, "added_cations_1e14_per_cm2": {"Ba": 3.63}, "method": "Learned potentials made this structure. NEP89 quenched the two films, and PET-MAD relaxed them, and then, with every mass set to 25 u, melted the middle of the stack at 5000 K, held it at 3200 K for 4.5 ps, cooled it to 1400 K in 9 ps and then to 100 K, and relaxed it. r²SCAN at 500 eV (PAW, Γ point, dipole correction) then relaxed it for up to 12 steps, towards 0.12 eV/Å. Atoms tagged 0 stayed where the potentials put them, and those tagged 2 moved as one body. The undoped stacks' and crystalline oxides' values were calculated beforehand in the DFT code, with the same PAW files. A threshold shift is the vacuum step of a blank, which is the same stack with a layer of HfO₂, less this stack's. The blank's layer has as many cations as this one. What HSE06 adds to the blank is taken from a blank with eight. No cell was tested for whether bonds still join the silica to the hafnia.", "check_against_measurements": "At this dose the method failed its check. With La, Al and Y, mean shifts from the blank were 0.165 V off, where predicting no shift gives 0.166, though the three came out in the measured order. From the stack with no layer, which wasn't the check's zero, they were 0.05 V off. The measured values were interpolated or scaled from other doses, and the other elements and quantities are unchecked at this one. No measured shift was compared for Ba.", "limits": "There is no silicon channel, gate metal or fixed charge, and the layer was put at the interface by hand. The potentials have no explicit long-range electrostatics. PET-MAD's energies favour large dipoles more than r²SCAN's do, so it probably exaggerates differences between layers. The slab's free faces can set its gap. The melt's height is fixed by an assumed volume for each oxide, which the added thickness mostly repeats.", "note": "This is one small glass. Its step scatters from glass to glass by 0.6 to 1.2 V, depending on the layer, so only the mean of many is a prediction. A state's shares are as the DFT code divides it among the atoms, and another division would give other shares.", "zero_of_the_shifts": "The blank only adds HfO₂ to HfO₂, which should shift nothing, yet its vacuum step lies 0.21 ± 0.05 V from that of the stack with no layer, for an unknown cause. So the zero of these shifts is unsure by about that much, and those from the blank were mostly more negative than the measured ones.", "threshold_shift_of_all_cells_V": {"mean": -0.871, "standard_error": 0.087, "cells": 127, "mean_from_the_stack_with_no_layer": -0.658}, "r2SCAN": {"vacuum_step_hafnia_less_silica_eV": -1.182, "slab_gap_eV": 4.433, "highest_filled_state_shares": {"Si": 0.04, "O": 0.95, "Hf": 0.01, "Ba": 0.01}, "lowest_empty_state_shares": {"Si": 0.03, "O": 0.51, "Hf": 0.2, "Ba": 0.26}, "threshold_shift_V": -0.258, "largest_force_left_eV_per_angstrom": 0.095, "dopants": {"Ba": {"effective_coordination_number": 4.74, "oxygen_bond_angstrom": 2.703, "share_of_its_oxygens_on_Si": 0.71, "share_of_its_oxygens_on_Hf": 0.59}}, "Si_O_Si_bridges": 43, "oxygens_on_one_Si": 10, "O_O_bonds": 0}, "structure_from_the_learned_potentials": {"cell_angstrom": [10.5, 10.5, 28.0], "elements": "Si Si Si O O Si O Si O O O O O Si O Si O Si O O O Si O O Si O O O O O Si Si Si O Si Si O Si O O O O Si O Si O O O O O Si Si O O O Si Si O O O Si O O Si O O O O O O O O O O Hf O Hf Hf Hf O O Hf O O O O O O Hf Hf O Hf Hf O O Hf Hf O O Hf Hf Hf O O O Hf O Hf O Hf Hf O O O O O Hf O O Hf O O O O O O O O O O Hf O O O O O Hf O O Hf O O O Hf O Ba Ba O Ba O O Ba", "tags": "01111111100001010101110111110010001100111110011111000000000100001001011121112222112112211221212212122121211122121112112211112121121122212122222111111111", "positions_angstrom": [[6.223, 4.49, 6.507], [6.121, 4.412, 9.581], [8.511, 2.631, 10.549], [4.339, 4.019, 12.78], [5.681, 7.622, 14.863], [1.685, 5.803, 10.055], [1.104, 4.943, 8.886], [7.813, 8.684, 12.32], [2.244, 4.812, 11.197], [4.187, 0.811, 5.857], [7.568, 8.087, 5.959], [6.368, 3.982, 8.035], [7.666, 4.291, 5.76], [3.976, 8.065, 11.598], [9.73, 7.758, 7.44], [3.838, 4.865, 11.556], [4.166, 2.169, 8.051], [5.927, 0.479, 11.704], [9.373, 4.705, 7.694], [8.725, 2.348, 12.103], [5.759, 1.592, 12.824], [4.35, 8.499, 14.558], [4.89, 8.663, 6.312], [3.084, 7.423, 14.793], [7.293, 7.384, 14.973], [6.617, 5.894, 10.021], [7.724, 8.011, 10.838], [7.208, 0.379, 10.706], [3.679, 10.112, 8.15], [10.27, 10.38, 7.167], [7.588, 0.317, 9.143], [9.988, 9.17, 8.181], [6.169, 7.696, 6.768], [6.127, 0.39, 8.332], [6.49, 7.502, 9.939], [2.915, 5.983, 15.547], [9.416, 6.224, 5.41], [9.2, 7.764, 5.905], [9.729, 3.646, 10.125], [2.682, 6.899, 9.299], [4.321, 9.884, 15.365], [9.225, 9.349, 12.663], [1.73, 8.126, 9.871], [8.571, 9.499, 8.858], [10.389, 3.931, 8.706], [5.186, 8.246, 10.554], [8.521, 1.668, 9.181], [7.052, 3.436, 10.493], [0.722, 7.027, 10.648], [7.724, 5.857, 15.379], [9.216, 4.729, 6.064], [3.746, 9.859, 6.53], [6.428, 7.874, 8.391], [5.076, 3.48, 5.902], [2.205, 9.547, 5.99], [0.645, 10.102, 5.834], [0.906, 2.618, 6.165], [0.977, 9.071, 8.801], [0.717, 1.18, 5.362], [4.605, 4.401, 10.161], [3.995, 2.358, 6.431], [5.842, 6.102, 6.469], [2.51, 2.918, 6.039], [4.596, 0.791, 8.813], [4.699, 0.705, 10.483], [0.59, 2.769, 7.785], [10.373, 3.712, 5.488], [2.644, 8.824, 10.997], [10.183, 8.895, 5.139], [4.11, 8.858, 12.988], [6.498, 9.638, 12.596], [4.007, 6.472, 11.9], [9.693, 4.635, 21.039], [8.119, 8.632, 15.694], [7.898, 4.878, 17.359], [2.933, 6.296, 17.184], [0.944, 0.5, 21.332], [6.193, 8.409, 22.429], [2.689, 3.162, 22.431], [6.193, 9.882, 21.04], [2.656, 3.723, 17.282], [9.646, 2.104, 18.641], [6.193, 1.91, 20.846], [0.955, 0.793, 19.094], [6.049, 8.855, 17.326], [4.441, 1.865, 22.804], [0.943, 1.87, 22.804], [4.441, 0.788, 19.148], [6.234, 2.181, 18.67], [9.693, 3.164, 22.431], [2.694, 9.885, 21.045], [9.686, 7.277, 18.798], [6.19, 3.161, 22.431], [7.962, 3.293, 18.83], [0.943, 7.118, 22.805], [9.696, 8.413, 22.433], [4.417, 10.033, 17.506], [2.693, 1.913, 20.846], [6.229, 0.851, 17.102], [4.443, 0.498, 21.331], [4.441, 5.747, 21.324], [7.762, 9.982, 17.395], [6.196, 7.159, 20.842], [4.387, 6.041, 19.223], [7.939, 1.866, 22.802], [1.099, 10.184, 17.188], [4.146, 4.948, 15.45], [2.653, 2.242, 18.728], [7.944, 7.116, 22.798], [0.942, 5.752, 21.328], [6.124, 7.454, 18.79], [0.939, 4.312, 22.858], [4.503, 3.276, 18.95], [0.823, 3.29, 18.909], [9.674, 3.553, 16.98], [4.441, 4.307, 22.852], [0.818, 4.72, 17.399], [1.0, 6.025, 19.126], [9.699, 1.915, 20.848], [2.694, 8.411, 22.431], [2.726, 8.944, 17.286], [2.73, 1.01, 17.091], [0.636, 9.861, 15.323], [7.891, 0.736, 19.155], [7.941, 4.308, 22.854], [7.954, 5.975, 19.171], [9.695, 9.885, 21.044], [8.083, 8.52, 18.735], [6.209, 3.589, 17.017], [6.192, 4.632, 21.039], [2.66, 7.527, 18.753], [9.549, 0.611, 17.14], [4.444, 7.114, 22.798], [2.692, 7.162, 20.844], [9.704, 7.164, 20.845], [4.382, 8.573, 19.086], [7.942, 5.747, 21.327], [0.649, 8.57, 18.449], [2.69, 4.635, 21.042], [7.943, 0.497, 21.331], [4.445, 9.555, 22.856], [7.942, 9.557, 22.857], [0.945, 9.561, 22.861], [4.54, 4.761, 17.544], [9.706, 6.111, 17.199], [9.257, 0.804, 14.126], [0.152, 7.68, 14.221], [6.146, 6.084, 17.386], [4.01, 2.169, 14.603], [1.4, 5.426, 15.393], [7.738, 7.375, 13.358], [6.868, 4.275, 13.121]]}, "structure_after_r2SCAN": {"cell_angstrom": [10.5, 10.5, 28.0], "elements": "Si Si Si O O Si O Si O O O O O Si O Si O Si O O O Si O O Si O O O O O Si Si Si O Si Si O Si O O O O Si O Si O O O O O Si Si O O O Si Si O O O Si O O Si O O O O O O O O O O Hf O Hf Hf Hf O O Hf O O O O O O Hf Hf O Hf Hf O O Hf Hf O O Hf Hf Hf O O O Hf O Hf O Hf Hf O O O O O Hf O O Hf O O O O O O O O O O Hf O O O O O Hf O O Hf O O O Hf O Ba Ba O Ba O O Ba", "tags": "01111111100001010101110111110010001100111110011111000000000100001001011121112222112112211221212212122121211122121112112211112121121122212122222111111111", "positions_angstrom": [[6.223, 4.49, 6.507], [6.093, 4.373, 9.576], [8.51, 2.618, 10.528], [4.191, 3.864, 12.728], [5.326, 7.373, 14.8], [1.67, 5.779, 9.997], [1.089, 4.965, 8.8], [7.611, 8.601, 12.32], [2.178, 4.729, 11.103], [4.187, 0.811, 5.857], [7.568, 8.087, 5.959], [6.368, 3.982, 8.035], [7.666, 4.291, 5.76], [3.9, 7.957, 11.545], [9.73, 7.758, 7.44], [3.758, 4.749, 11.514], [4.166, 2.169, 8.051], [5.878, 0.451, 11.677], [9.373, 4.705, 7.694], [8.693, 2.299, 12.07], [5.757, 1.54, 12.833], [4.001, 8.25, 14.498], [4.89, 8.663, 6.312], [2.714, 7.179, 14.638], [6.936, 7.17, 14.882], [6.557, 5.856, 10.004], [7.65, 7.982, 10.818], [7.181, 0.332, 10.71], [3.679, 10.112, 8.15], [10.27, 10.38, 7.167], [7.578, 0.3, 9.153], [9.988, 9.17, 8.181], [6.169, 7.696, 6.768], [6.127, 0.39, 8.332], [6.43, 7.455, 9.922], [2.457, 5.746, 15.396], [9.416, 6.224, 5.41], [9.2, 7.764, 5.905], [9.739, 3.628, 10.122], [2.673, 6.875, 9.255], [3.9, 9.62, 15.317], [9.004, 9.253, 12.716], [1.714, 8.092, 9.833], [8.571, 9.499, 8.858], [10.389, 3.931, 8.706], [5.108, 8.171, 10.514], [8.51, 1.645, 9.178], [7.045, 3.401, 10.462], [0.706, 6.994, 10.602], [7.312, 5.622, 15.255], [9.216, 4.729, 6.064], [3.746, 9.859, 6.53], [6.428, 7.874, 8.391], [5.076, 3.48, 5.902], [2.205, 9.547, 5.99], [0.645, 10.102, 5.834], [0.906, 2.618, 6.165], [0.977, 9.071, 8.801], [0.717, 1.18, 5.362], [4.577, 4.306, 10.141], [3.995, 2.358, 6.431], [5.842, 6.102, 6.469], [2.51, 2.918, 6.039], [4.596, 0.791, 8.813], [4.672, 0.706, 10.474], [0.59, 2.769, 7.785], [10.373, 3.712, 5.488], [2.614, 8.798, 10.942], [10.183, 8.895, 5.139], [3.948, 8.704, 12.955], [6.306, 9.57, 12.545], [3.929, 6.361, 11.835], [9.183, 4.393, 20.897], [7.73, 8.385, 15.664], [7.408, 4.628, 17.225], [2.468, 6.07, 17.026], [0.434, 0.258, 21.19], [5.683, 8.166, 22.287], [2.179, 2.92, 22.289], [5.683, 9.64, 20.898], [2.159, 3.491, 17.159], [9.148, 1.859, 18.497], [5.682, 1.668, 20.704], [0.458, 0.563, 18.961], [5.576, 8.612, 17.229], [3.931, 1.623, 22.662], [0.433, 1.628, 22.662], [3.947, 0.557, 19.034], [5.733, 1.936, 18.532], [9.182, 2.922, 22.289], [2.184, 9.643, 20.904], [9.191, 7.024, 18.663], [5.68, 2.918, 22.289], [7.467, 3.055, 18.674], [0.433, 6.876, 22.663], [9.186, 8.171, 22.291], [3.925, 9.775, 17.419], [2.183, 1.67, 20.704], [5.728, 0.61, 16.975], [3.932, 0.256, 21.189], [3.93, 5.504, 21.182], [7.277, 9.736, 17.287], [5.686, 6.916, 20.7], [3.881, 5.797, 19.076], [7.428, 1.623, 22.66], [0.634, 9.957, 17.086], [3.661, 4.687, 15.331], [2.158, 2.014, 18.595], [7.434, 6.873, 22.656], [0.432, 5.509, 21.186], [5.64, 7.2, 18.657], [0.429, 4.07, 22.716], [4.012, 3.043, 18.809], [0.306, 3.056, 18.757], [9.184, 3.273, 16.794], [3.931, 4.064, 22.71], [0.314, 4.468, 17.242], [0.507, 5.775, 18.977], [9.189, 1.672, 20.706], [2.183, 8.168, 22.289], [2.228, 8.696, 17.17], [2.267, 0.776, 16.981], [0.259, 9.725, 15.205], [7.385, 0.501, 19.023], [7.431, 4.066, 22.712], [7.455, 5.728, 19.032], [9.185, 9.643, 20.902], [7.598, 8.274, 18.627], [5.707, 3.327, 16.853], [5.682, 4.39, 20.897], [2.161, 7.271, 18.614], [9.062, 0.358, 17.02], [3.934, 6.871, 22.656], [2.181, 6.92, 20.702], [9.193, 6.922, 20.703], [3.885, 8.316, 18.959], [7.431, 5.505, 21.185], [0.134, 8.317, 18.293], [2.179, 4.392, 20.901], [7.432, 0.254, 21.189], [3.935, 9.313, 22.714], [7.431, 9.315, 22.715], [0.435, 9.318, 22.719], [4.047, 4.521, 17.408], [9.209, 5.836, 17.076], [8.999, 0.766, 14.129], [-0.139, 7.539, 14.078], [5.669, 5.828, 17.248], [3.868, 1.944, 14.603], [0.933, 5.22, 15.235], [7.439, 7.256, 13.294], [6.726, 4.054, 13.086]]}, "run_times": ["melt and quench of 2 cells with the learned potential PET-MAD, 64 runs (152 atoms): 2,449 to 5,325 s each on 4 vCPUs (AMD EPYC, Intel Xeon).", "r²SCAN relaxation, 127 runs (152 atoms): 85 to 1,193 s each on 16 vCPUs (AMD EPYC, Intel Xeon).", "HSE06 single point, 4 runs (152 atoms): 328 to 542 s each on 16 vCPUs (AMD EPYC)."]}